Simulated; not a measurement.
{"material": "amorphous Al₇₄Na₂₁Si₅ oxide", "family": "silicate glasses and oxynitrides", "design": {"base": "Al", "second": "Si", "second_percent": 5, "third": "Na", "third_percent": 21, "fourth": null, "fourth_percent": 0, "nitrogen": 0}, "nominal_atomic_percent": {"Al": 31.97, "Na": 9.07, "O": 56.8, "Si": 2.16}, "method": "The learned potential PET-MAD-S 1.6 cooled 6 melts of about 99 atoms (starting temperature 3100 to 3900 K) at 68 to 85 K/ps, with its pressure corrected to DFT's, to 45% of their starting temperature, and then to 300 K in a few ps. r²SCAN+rVV10 then relaxed each glass's atoms and volume at 0 K. Springs kept the hot anions from pairing. So fast a quench leaves more disorder than a real glass has, and the composition may really crystallise or unmix. VASP then calculated the cells in r²SCAN+rVV10 at one k-point, without spin. A cell counts as relaxed if no force is over 0.15 eV/Å. A learned potential proposes how the ions follow a strain or a field, and directions in which it slides are pinned. That can leave one cell's modulus a fifth too high. The moduli are Voigt's averages, an upper bound. Neighbours are counted within 1.32 times the cation's usual distance to its three nearest anions, and their means are over the cations. The mean bond length averages each kind of bond's median. The formation energy is from the elements' crystals and molecules, whose runs had their own cutoff and k-meshes, with no correction. The electrons' responses are plain r²SCAN's. The spectrum is of independent electrons on a finer mesh, with the empty bands raised by HSE06's shift. Tauc's line is fitted where α is 30,000 to 200,000 per cm, and no gap is given where it ends well below the cells' lowest transitions. The index is at 633 nm, from ε∞ in a finite field, with that spectrum's dispersion.", "check_against_measurements": {"summary": "Against measurements on dense films and bulk glasses of oxides and oxynitrides, this method's mean error, and its root-mean-square error in a change, were: density 1% low and 5% (45 cases); Young's modulus 18% low and 21% (29 cases); index 1% high and 3% (34 cases); dielectric constant κ 3% low and 37% (76 cases); Tauc gap 13% low and 23% (31 cases, and 1 with no value). Over amorphous materials of all sorts, they were 1% high and 2% for 50 bond lengths, and 1% high and 13% for 53 coordination numbers. No formation energy or thermal conductivity was compared.", "properties": {"density": {"bar": "met", "least_change_taken_as_resolved": "12%"}, "Young's modulus": {"bar": "missed, with an error in a change of 21% (23% among films), against a bar of 11% and 64% for predicting no change", "least_change_taken_as_resolved": "26%"}, "refractive index": {"bar": "missed, with an error in a change of 4.1% among films, against a bar of 3.5% and 19% for predicting no change", "least_change_taken_as_resolved": "7%"}, "dielectric constant κ": {"bar": "missed, with an error in a change of 37% (45% among films), against a bar of 15% and 90% for predicting no change", "least_change_taken_as_resolved": "57%"}, "Tauc gap": {"bar": "missed, with an error in a change of 23%, against a bar of 9% and 39% for predicting no change", "least_change_taken_as_resolved": "26%"}, "mean bond length": {"bar": "missed, with an error in a change of 2.7% among films, against a bar of 2% and 22% for predicting no change", "least_change_taken_as_resolved": "4%"}, "mean coordination number": {"bar": "missed, with an error in a change of 13% (15% among films), against a bar of 10% and 69% for predicting no change", "least_change_taken_as_resolved": "17%"}}}, "density_g_per_cm3": {"mean": 2.779, "standard_error": 0.014, "cells": 6}, "youngs_modulus_gpa": {"mean": 104.891, "standard_error": 3.386, "cells": 6}, "refractive_index": {"mean": 1.597, "standard_error": 0.004, "cells": 4}, "static_dielectric_constant": {"mean": 7.244, "standard_error": 0.313, "cells": 4}, "tauc_gap_ev": {"mean": 5.348, "standard_error": 0.084, "cells": 4}, "mean_coordination": {"mean": 4.444, "standard_error": 0.025, "cells": 6}, "mean_bond_length_angstrom": {"mean": 1.937, "standard_error": 0.004, "cells": 6}, "formation_energy_ev_per_atom": {"mean": -3.044, "standard_error": 0.005, "cells": 6}, "reuss_lower_bound_on_youngs_modulus_gpa": 99.975, "neighbours": {"Al": {"O": {"number": 4.221, "median_distance_angstrom": 1.781}}, "Na": {"O": {"number": 5.333, "median_distance_angstrom": 2.428}}, "O": {"Al": {"number": 2.373, "median_distance_angstrom": 1.781}, "Na": {"number": 0.852, "median_distance_angstrom": 2.428}, "Si": {"number": 0.154, "median_distance_angstrom": 1.624}}, "Si": {"O": {"number": 4.0, "median_distance_angstrom": 1.624}}}, "spectrum": {"note": "Near and below the gap it includes the defect states that so fast a quench leaves.", "photon_energy_ev": [4.3, 4.8, 5.3, 5.8, 6.3, 6.8, 7.3, 7.8, 8.3], "epsilon_2": [0.0, 0.0, 0.01, 0.055, 0.165, 0.335, 0.529, 0.732, 0.926]}, "notes_on_the_results": {"remarks": ["HSE06's highest filled and lowest empty levels at Γ, which may be a defect's, lie 5.18, 5.01, 5.25, 5.02 eV apart in the cells. It puts the six levels on each side of the gap 1.11 eV further apart, on average, than r²SCAN does.", "Tauc's line is fitted to the cells' mean r²SCAN spectrum of independent electrons, raised by that much, where α is 30,000 to 200,000 cm⁻¹. α first reaches 10,000 cm⁻¹ at 5.85 eV and 100,000 cm⁻¹ at 7.20 eV.", "The cells' own indices are 1.593, 1.610, 1.591, 1.596, and those cells' mean density is 2.774 g/cm³."]}, "run_times": ["melt and quench on the learned potential PET-MAD-S 1.6 (with VASP's single points, to correct its pressure), 6 runs (97 to 102 atoms): 4,589 to 6,753 s each on 4 vCPUs (AMD EPYC).", "r²SCAN+rVV10 relaxation in VASP, 6 runs (97 to 102 atoms): 401 to 822 s each on 16 vCPUs (AMD EPYC, Intel Xeon).", "r²SCAN response to a field in VASP, 4 runs (97 to 102 atoms): 652 to 1,059 s each on 16 vCPUs (AMD EPYC, Intel Xeon).", "r²SCAN+rVV10 force constants in VASP, 4 runs (97 to 102 atoms): 741 to 911 s each on 16 vCPUs (Intel Xeon).", "r²SCAN+rVV10 elastic constants in VASP, 6 runs (97 to 102 atoms): 1,279 to 2,469 s each on 16 vCPUs (AMD EPYC, Intel Xeon).", "HSE06 levels in VASP, 4 runs (97 to 102 atoms): 69 to 149 s each on 16 vCPUs (AMD EPYC, Intel Xeon).", "r²SCAN optical spectrum in VASP, 4 runs (97 to 102 atoms): 372 to 538 s each on 16 vCPUs (AMD EPYC, Intel Xeon)."]}